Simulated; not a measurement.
{"formula": "Ce2SCl4", "space_group": "C2/c", "property": "magnetic ordering temperature, exchange couplings and magnons", "method": {"name": "r²SCAN+U (U = 1 eV on Ce) fit to collinear orders' energies, with a classical Monte Carlo", "program": "The DFT code and UppASD 6.0.2", "known_error": "Our tests had too few crystals with such spins to give its error."}, "notes": ["These values belong to the calculated collinear order, which may well not be the real one, and another order would have others.", "The couplings are from the energies of collinear orders, with the relaxed crystal held. 25 runs were made, in cells of up to 28 atoms. The k-meshes have 15 to 30 points.", "The Curie–Weiss temperature is much rougher than an ordering temperature, and can have the wrong sign where couplings compete.", "With the same couplings, quantum spins S would have mean-field and Curie–Weiss temperatures (S + 1)/S times as large as these classical ones.", "With a U the couplings and magnons may still be too strong. Classical spins order too low, which can hide that in the temperature.", "The remaining notes are on the crystal's structure and ground state.", "In our tests on UO₂, CeO₂ and CeF₃, the gap in r²SCAN+U was about 1 to 3 eV too narrow (against the measured gaps in Chen and Kaltsoyannis, J. Phys. Chem. C 126, 11426, 2022; Lukens et al., Chemical Science, 2023; and Itoh et al., Journal of Luminescence, 2009).", "r²SCAN+U can choose the wrong magnetic order, or give one to a crystal that really has none."], "caution": "The crystal's structure or ground state is in some doubt; see the notes after the results.", "values": {"curie_temperature_K": null}, "structure": {"cell": {"a": 15.459, "b": 6.572, "c": 7.22, "beta": 97.95}, "sites": [["Ce", "8f", 0.1068, 0.2088, 0.077], ["S", "4e", 0, 0.9333, 0.25], ["Cl", "8f", 0.087, 0.3891, 0.4264], ["Cl", "8f", 0.2216, 0.0762, 0.8223]], "relaxed_in": "r²SCAN+U (U = 1 eV on Ce)", "starting_structure": "a calculated one, made by putting other elements into a structure from the Materials Project or the Crystallography Open Database and relaxing it with the learned potential PET-OMat"}, "ground_state": {"method": "r²SCAN+U", "program": "dft", "energy_above_hull_meV_per_atom": 5, "magnetic_order": "ferromagnetic", "kind_of_order_is_decided_in_this_method": false}, "notes_on_the_results": {"notes": ["Because of the f moments of Ce, none of the figures below is given as a value.", "They are fitted to E = −Σ J e·e over pairs of unit vectors, so a positive J favours parallel spins. There are 7 couplings, out to 5.4 Å, which take in those of longer bonds. Of the couplings, 2 are too small to tell from none, and taken as none. The fit misses the energies by 0.01 meV per spin, where those energies span 0.37 meV per spin. The spins are Ce 1.0 μB, by the orders' net moments. Spin–orbit coupling is left out, and the functional describes the f moments of Ce badly, so what follows may be far from the truth.", "The chief couplings in meV, each with the first atom's number of such neighbours: Ce–Ce +0.14 (1 at 4.32 Å), +0.07 (2 at 4.53 Å), +0.04 (1 at 4.74 Å), +0.03 (2 at 5.26 Å), +0.07 (1 at 5.37 Å).", "All of one atom's couplings add up to: Ce +0.44 meV.", "In the model this order is stable against every small turn, so no spiral, canting or other order lies lower.", "In a classical Monte Carlo (UppASD) it orders at 1.1 K, against 1.7 K in mean field. The Curie–Weiss temperature is +1.7 K for these classical spins.", "Magnons, by UppASD's linear spin-wave theory without anisotropy: their band is 1.5 meV wide, and the stiffness D of ħω = Dq² is 2.4 meV Å², the geometric mean of three principal values that run from 2.1 to 3.0. That is an exchange stiffness A of 0.01 pJ/m.", "The remaining notes are on the crystal's structure and ground state.", "The magnetic order is undecided, since the lowest states are too close to rank with confidence."]}, "run_times": {"this_property": ["r²SCAN+U single point, 3 runs (14 atoms, 30 k-points, spin-polarised): 2.0 to 3.5 min each on 4 vCPUs (Intel Xeon), summing to 8.9 min.", "r²SCAN+U single point, 22 runs (spin-polarised): from 46 s (28 atoms, 15 k-points) to 3.4 min (28 atoms, 18 k-points) on 16 vCPUs, summing to 35 min.", "UppASD, classical Heisenberg Monte Carlo temperature scan with the model's ground state and spin waves (4 spins and 14 couplings per cell, supercells of some thousands of spins): 22 s on 16 vCPUs (AMD EPYC).", "Together these used 9.9 vCPU-hours."]}}